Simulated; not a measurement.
{"material": "amorphous SiO₂/largely crystalline HfO₂ with an oxide layer of 75% Al and 25% Ac", "family": "dipole layers between amorphous silica and largely crystalline hafnia", "design": {"dopant": "Ac", "codopant": "Al", "share": 75}, "added_cations_1e14_per_cm2": {"Ac": 1.81, "Al": 5.44}, "method": "Learned potentials made this structure. NEP89 quenched the two films, and PET-MAD relaxed them, and then, with every mass set to 25 u, melted the middle of the stack at 5000 K, held it at 3200 K for 4.5 ps, cooled it to 1400 K in 9 ps and then to 100 K, and relaxed it. r²SCAN at 500 eV (PAW, Γ point, dipole correction) then relaxed it for up to 12 steps, towards 0.12 eV/Å. Atoms tagged 0 stayed where the potentials put them, and those tagged 2 moved as one body. The undoped stacks' and crystalline oxides' values were calculated beforehand in the DFT code, with the same PAW files. A threshold shift is the vacuum step of a blank, which is the same stack with a layer of HfO₂, less this stack's.", "check_against_measurements": "This method missed its check: for six elements, differences between mean shifts were 0.32 V off, where 0.25 was allowed and predicting no change gives 0.44. That supports a large change's direction, and not its size. The other quantities are unchecked. No measured shift was compared for Ac. Measured with Al alone, in other stacks: +40 mV for each 10¹⁴/cm² (Suarez-Segovia et al., IEEE Electron Device Letters), and +0.12 V for 0.56 nm of its oxide (Zheng et al., IEEE Transactions on Electron Devices, 2022).", "limits": "There is no silicon channel, gate metal or fixed charge, and the layer was put at the interface by hand. The potentials have no explicit long-range electrostatics. PET-MAD's energies favour large dipoles more than r²SCAN's do, so it probably exaggerates differences between layers. The slab's free faces can set its gap. The melt's height is fixed by an assumed volume for each oxide, which the added thickness mostly repeats.", "note": "This is one small glass. Its step scatters from glass to glass by 0.6 to 1.2 V, depending on the layer, so only the mean of many is a prediction. A state's shares are as the DFT code divides it among the atoms, and another division would give other shares.", "zero_of_the_shifts": "The blank only adds HfO₂ to HfO₂, which should shift nothing, yet its vacuum step lies 0.26 ± 0.05 V from that of the stack with no layer, for an unknown cause. So the zero of these shifts is unsure by about that much, and those from the blank were mostly more negative than the measured ones. This layer's mean shift is negative from the blank and positive from the stack with no layer, so the calculation doesn't show which way it moves a threshold.", "threshold_shift_of_all_cells_V": {"mean": -0.082, "standard_error": 0.082, "cells": 128, "mean_from_the_stack_with_no_layer": 0.183}, "r2SCAN": {"vacuum_step_hafnia_less_silica_eV": -1.516, "slab_gap_eV": 3.614, "highest_filled_state_shares": {"O": 0.88, "Si": 0.01, "Hf": 0.01, "Al": 0.03, "Ac": 0.08}, "lowest_empty_state_shares": {"O": 0.39, "Si": 0.0, "Hf": 0.61, "Al": 0.0, "Ac": 0.0}, "threshold_shift_V": -0.009, "largest_force_left_eV_per_angstrom": 0.112, "dopants": {"Ac": {"effective_coordination_number": 4.01, "oxygen_bond_angstrom": 2.438, "share_of_its_oxygens_on_Si": 0.78, "share_of_its_oxygens_on_Hf": 0.22}, "Al": {"effective_coordination_number": 4.24, "oxygen_bond_angstrom": 1.791, "share_of_its_oxygens_on_Si": 0.41, "share_of_its_oxygens_on_Hf": 0.55}}, "Si_O_Si_bridges": 41, "oxygens_on_one_Si": 14, "O_O_bonds": 0}, "structure_from_the_learned_potentials": {"cell_angstrom": [10.5, 10.5, 29.0], "elements": "O Si Si O O O Si O O O O Si O Si Si O Si Si O O O Si Si O O O O O O O O O Si O O O Si Si O O O Si O O O O Si O Si O Si O O O O Si O O Si Si O O Si Si O O Si O Si O O O Hf O O Hf O O Hf O O O Hf Hf Hf O O Hf O O Hf O O Hf O O O Hf O O O O O O Hf Hf O O O O O O O O O O O Hf Hf O O O O O O Hf Hf O O Hf O O Hf Hf Hf O O O O Hf O Hf Hf Hf Al O O O O O Al O O O O Al O Al Al Ac Ac O Al O", "tags": "11011110011110101111101110110111100101000000001100000110011111001001000012212211222112212211122211111112211121121222122111212212221122222111122111111111111111111111", "positions_angstrom": [[10.381, 4.367, 10.098], [0.336, 9.633, 8.853], [0.545, 3.571, 8.876], [0.382, 6.471, 11.347], [5.3, 6.662, 14.208], [6.549, 2.313, 12.27], [2.224, 1.322, 10.154], [4.433, 6.752, 5.289], [5.133, 9.379, 5.785], [7.92, 8.779, 14.374], [4.886, 5.515, 9.488], [5.702, 6.615, 12.626], [0.592, 2.46, 16.015], [8.955, 9.348, 6.926], [4.25, 9.995, 14.109], [5.259, 4.156, 5.345], [8.018, 8.807, 12.795], [10.074, 1.84, 14.819], [9.566, 8.408, 12.437], [3.652, 1.174, 9.485], [6.211, 5.051, 12.47], [8.358, 6.497, 8.18], [0.302, 8.112, 11.417], [8.836, 5.115, 12.137], [2.122, 3.053, 13.671], [4.256, 7.725, 7.727], [8.793, 6.427, 9.725], [6.913, 7.652, 12.264], [6.817, 6.023, 8.103], [5.297, 9.835, 15.325], [0.529, 1.011, 13.772], [4.273, 6.883, 11.872], [4.855, 0.084, 9.452], [9.848, 2.943, 7.902], [9.446, 10.3, 8.14], [5.124, 10.47, 12.788], [4.066, 5.213, 5.723], [2.026, 1.442, 13.356], [5.896, 3.523, 7.756], [5.955, 1.586, 5.83], [10.474, 4.151, 5.613], [6.244, 3.152, 6.21], [1.408, 8.662, 7.963], [2.59, 8.597, 5.722], [10.284, 9.016, 6.0], [8.441, 7.936, 7.5], [5.952, 3.677, 11.548], [1.679, 2.798, 9.728], [6.064, 0.06, 6.444], [7.864, 3.404, 6.023], [1.165, 8.214, 6.43], [2.559, 4.74, 5.276], [1.379, 4.453, 7.779], [6.047, 0.625, 10.391], [2.23, 1.241, 11.757], [1.242, 4.994, 6.227], [0.971, 6.608, 6.259], [2.765, 6.714, 9.641], [9.584, 5.565, 10.855], [6.335, 0.694, 11.973], [4.276, 9.205, 10.034], [6.75, 3.977, 10.129], [9.262, 3.897, 6.687], [3.867, 6.323, 8.516], [1.164, 0.338, 9.475], [5.434, 0.229, 7.943], [4.122, 8.143, 6.128], [7.668, 10.289, 12.223], [6.134, 4.733, 8.817], [9.126, 5.378, 7.329], [7.634, 10.082, 6.287], [3.843, 5.244, 7.322], [4.044, 2.296, 18.136], [5.589, 7.741, 21.908], [5.588, 10.464, 21.714], [0.296, 2.52, 18.217], [9.089, 7.74, 21.906], [7.341, 5.254, 23.669], [0.403, 7.834, 18.387], [7.292, 6.39, 20.03], [9.091, 10.464, 21.715], [0.338, 2.814, 23.719], [9.089, 3.961, 23.296], [9.086, 5.122, 19.567], [7.428, 2.457, 18.467], [3.838, 5.255, 23.669], [9.087, 2.49, 21.906], [3.779, 7.415, 18.237], [3.838, 8.063, 23.721], [7.338, 2.813, 23.724], [5.872, 10.331, 19.622], [3.908, 0.811, 19.966], [6.512, 4.629, 15.668], [9.09, 9.21, 23.298], [0.34, 8.062, 23.721], [0.34, 0.005, 23.671], [9.39, 3.122, 14.191], [1.974, 5.023, 19.503], [5.625, 6.158, 18.067], [9.048, 0.817, 15.476], [2.088, 1.405, 18.189], [0.098, 9.312, 19.69], [7.46, 1.188, 20.086], [0.338, 5.255, 23.669], [2.09, 3.96, 23.296], [2.168, 3.845, 15.612], [3.811, 6.345, 19.99], [7.719, 9.252, 19.638], [7.339, 0.003, 23.671], [5.329, 8.665, 18.701], [3.703, 2.959, 16.282], [9.091, 5.214, 21.712], [5.749, 1.084, 18.08], [2.09, 10.463, 21.714], [5.59, 5.215, 21.713], [5.59, 2.49, 21.908], [9.014, 3.647, 17.936], [5.59, 3.961, 23.296], [7.338, 6.626, 22.195], [0.327, 6.393, 20.075], [1.635, 4.034, 17.64], [9.1, 6.704, 18.17], [2.09, 2.489, 21.906], [0.262, 1.242, 20.068], [3.839, 2.814, 23.722], [3.839, 1.374, 22.197], [5.591, 4.892, 19.621], [7.34, 8.062, 23.723], [2.088, 5.214, 21.713], [2.089, 9.21, 23.297], [7.419, 3.868, 19.919], [2.553, 5.568, 14.364], [0.338, 6.625, 22.195], [5.59, 9.211, 23.298], [0.338, 1.374, 22.196], [2.089, 7.741, 21.905], [3.839, 0.004, 23.672], [9.183, 0.93, 18.174], [6.812, 7.354, 16.31], [1.919, 0.013, 19.624], [10.381, 9.006, 16.933], [7.338, 1.375, 22.198], [3.838, 6.626, 22.195], [7.262, 7.712, 18.322], [9.162, 10.232, 16.797], [1.841, 8.51, 11.634], [10.261, 8.707, 10.017], [3.398, 8.62, 14.013], [5.746, 3.508, 18.134], [3.695, 3.79, 19.52], [3.572, 7.014, 14.612], [3.997, 6.796, 16.318], [4.356, 3.571, 11.452], [7.607, 9.498, 17.092], [0.292, 3.877, 19.767], [3.309, 8.006, 10.801], [3.14, 0.688, 14.237], [6.773, 8.99, 15.633], [9.148, 10.45, 19.852], [2.517, 4.823, 11.853], [8.29, 5.068, 14.41], [2.448, 8.908, 18.575], [5.674, 6.032, 16.156], [1.938, 6.487, 18.07]]}, "structure_after_r2SCAN": {"cell_angstrom": [10.5, 10.5, 29.0], "elements": "O Si Si O O O Si O O O O Si O Si Si O Si Si O O O Si Si O O O O O O O O O Si O O O Si Si O O O Si O O O O Si O Si O Si O O O O Si O O Si Si O O Si Si O O Si O Si O O O Hf O O Hf O O Hf O O O Hf Hf Hf O O Hf O O Hf O O Hf O O O Hf O O O O O O Hf Hf O O O O O O O O O O O Hf Hf O O O O O O Hf Hf O O Hf O O Hf Hf Hf O O O O Hf O Hf Hf Hf Al O O O O O Al O O O O Al O Al Al Ac Ac O Al O", "tags": "11011110011110101111101110110111100101000000001100000110011111001001000012212211222112212211122211111112211121121222122111212212221122222111122111111111111111111111", "positions_angstrom": [[10.38, 4.381, 10.07], [0.35, 9.647, 8.866], [0.545, 3.571, 8.876], [0.408, 6.471, 11.366], [5.621, 6.905, 14.225], [6.85, 2.451, 12.227], [2.236, 1.365, 10.187], [4.433, 6.752, 5.289], [5.133, 9.379, 5.785], [8.083, 9.287, 14.233], [4.856, 5.473, 9.491], [5.898, 6.773, 12.619], [1.059, 2.853, 16.189], [8.955, 9.348, 6.926], [4.524, 10.286, 14.114], [5.259, 4.156, 5.345], [8.19, 9.03, 12.678], [10.488, 2.528, 14.945], [9.725, 8.476, 12.482], [3.642, 1.203, 9.476], [6.29, 5.199, 12.459], [8.358, 6.497, 8.18], [0.402, 8.111, 11.405], [8.806, 5.104, 12.073], [2.559, 3.345, 13.722], [4.256, 7.725, 7.727], [8.831, 6.467, 9.713], [7.153, 7.773, 12.268], [6.817, 6.023, 8.103], [5.519, 10.224, 15.383], [0.765, 1.53, 13.899], [4.464, 7.053, 11.884], [4.9, 0.186, 9.462], [9.848, 2.943, 7.902], [9.446, 10.3, 8.14], [5.435, 10.67, 12.804], [4.066, 5.213, 5.723], [2.284, 1.761, 13.396], [5.896, 3.523, 7.756], [5.955, 1.586, 5.83], [10.474, 4.151, 5.613], [6.244, 3.152, 6.21], [1.408, 8.662, 7.963], [2.59, 8.597, 5.722], [10.284, 9.016, 6.0], [8.441, 7.936, 7.5], [6.151, 3.792, 11.567], [1.684, 2.802, 9.698], [6.064, 0.06, 6.444], [7.864, 3.404, 6.023], [1.165, 8.214, 6.43], [2.559, 4.74, 5.276], [1.379, 4.453, 7.779], [6.079, 0.846, 10.332], [2.318, 1.43, 11.797], [1.242, 4.994, 6.227], [0.971, 6.608, 6.259], [2.834, 6.787, 9.685], [9.609, 5.575, 10.829], [6.557, 0.876, 11.865], [4.402, 9.293, 10.077], [6.868, 4.08, 10.106], [9.262, 3.897, 6.687], [3.867, 6.323, 8.516], [1.184, 0.316, 9.569], [5.434, 0.229, 7.943], [4.122, 8.143, 6.128], [7.881, 10.409, 11.894], [6.134, 4.733, 8.817], [9.126, 5.378, 7.329], [7.634, 10.082, 6.287], [3.843, 5.244, 7.322], [4.495, 3.015, 18.203], [6.045, 8.543, 21.925], [6.044, 11.266, 21.732], [0.728, 3.236, 18.293], [9.545, 8.542, 21.924], [7.797, 6.056, 23.686], [0.846, 8.623, 18.386], [7.743, 7.18, 20.062], [9.547, 11.266, 21.732], [0.794, 3.616, 23.736], [9.545, 4.764, 23.313], [9.539, 5.894, 19.586], [7.862, 3.245, 18.466], [4.294, 6.057, 23.687], [9.543, 3.292, 21.924], [4.231, 8.139, 18.21], [4.294, 8.865, 23.739], [7.794, 3.615, 23.742], [6.339, 11.078, 19.63], [4.38, 1.567, 19.996], [7.134, 5.222, 15.851], [9.546, 10.013, 23.315], [0.796, 8.865, 23.738], [0.796, 0.807, 23.689], [10.216, 4.018, 14.424], [2.402, 5.788, 19.498], [6.086, 6.876, 18.116], [9.267, 1.682, 15.539], [2.546, 2.16, 18.293], [0.557, 10.077, 19.721], [7.894, 1.983, 20.109], [0.794, 6.057, 23.687], [2.546, 4.763, 23.313], [2.536, 4.287, 15.637], [4.256, 7.132, 19.994], [8.187, 10.034, 19.588], [7.795, 0.806, 23.689], [5.771, 9.393, 18.741], [4.147, 3.55, 16.333], [9.547, 6.016, 21.729], [6.216, 1.814, 18.09], [2.546, 11.265, 21.732], [6.046, 6.017, 21.73], [6.046, 3.292, 21.926], [9.49, 4.391, 18.006], [6.046, 4.763, 23.314], [7.794, 7.428, 22.213], [0.781, 7.19, 20.092], [2.031, 4.74, 17.628], [9.55, 7.474, 18.2], [2.546, 3.291, 21.924], [0.694, 1.998, 20.095], [4.295, 3.616, 23.739], [4.295, 2.176, 22.215], [6.014, 5.651, 19.671], [7.796, 8.864, 23.74], [2.544, 6.016, 21.73], [2.545, 10.012, 23.314], [7.865, 4.658, 19.927], [2.851, 5.938, 14.446], [0.794, 7.427, 22.212], [6.046, 10.013, 23.315], [0.794, 2.177, 22.214], [2.545, 8.543, 21.922], [4.295, 0.807, 23.69], [9.583, 1.664, 18.207], [7.213, 7.957, 16.311], [2.38, 0.741, 19.652], [10.743, 9.81, 16.969], [7.794, 2.177, 22.215], [4.294, 7.428, 22.212], [7.69, 8.437, 18.308], [9.488, 11.009, 16.801], [1.932, 8.518, 11.639], [10.304, 8.697, 10.027], [3.718, 8.894, 13.987], [6.148, 4.248, 18.218], [4.103, 4.566, 19.551], [3.916, 7.327, 14.661], [4.432, 7.289, 16.359], [4.572, 3.558, 11.469], [7.977, 10.165, 16.997], [0.75, 4.656, 19.826], [3.428, 8.1, 10.815], [3.382, 0.937, 14.222], [7.101, 9.563, 15.6], [9.603, 11.214, 19.864], [2.799, 4.946, 11.811], [8.705, 5.782, 14.327], [2.904, 9.655, 18.581], [6.13, 6.569, 16.218], [2.365, 7.248, 18.07]]}, "run_times": ["melt and quench of 2 cells with the learned potential PET-MAD, 64 runs (164 atoms): 2,962 to 7,570 s each on 4 vCPUs (AMD EPYC).", "r²SCAN relaxation, 128 runs (164 atoms): 256 to 1,338 s each on 16 vCPUs (AMD EPYC, Intel Xeon).", "HSE06 single point, 4 runs (164 atoms): 573 to 1,251 s each on 16 vCPUs (AMD EPYC, Intel Xeon)."]}